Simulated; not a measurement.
{"material": "amorphous Sc₀.₈Ca₀.₂O₁.₄ on In₂AsP", "family": "amorphous insulators on silicon, germanium and other cubic channels", "design": {"channel": "In2AsP", "host": "Sc", "guest": "Ca", "share": 0.2, "nitrogen": 0}, "what": "one periodic stack of amorphous Sc₀.₈Ca₀.₂O₁.₄ and In₂AsP(001), with two interfaces", "formula": "Ca13In48Sc52As20O103P20", "method": "A stack is periodic, with two abrupt interfaces on In₂AsP(001), and has no native oxide, interlayer, hydrogen or fixed charge. Both of the channel's faces end in In. The insulator has just enough extra anions to take the electrons of the faces' cut bonds. The channel is an unstrained, ordered cell of eight atoms, and not a random alloy. The insulator was melted and quenched between the faces by the learned potential PET-MAD, with every mass set to 25 u, under restraints that keep the channel whole, its back bonds free of anions, the anions apart and the film unpolarised. Then r²SCAN relaxed it for up to about eight steps at one k-point, with the channel's inner planes held, and lined up the two sides by the potentials at their atoms. The insulator's edges are medians over 6 cells of the glass alone, which PET-MAD quenched and r²SCAN relaxed. They are from PBE0 with 1/ε∞ of exact exchange, in one snapshot of PET-MAD's zero-point and 300 K vibrations. The channel's edges are HSE06's at r²SCAN's lattice, with the valence edge raised as spin–orbit coupling raises r²SCAN's. The code is our DFT code, but for the channel's lattice and spin–orbit shift and the glass's ε∞, which are VASP's.", "check_against_measurements": {"summary": "This method failed its check, against internal photoemission from one group on 12 channels and photoemission from seven groups on silicon. Between channels, a change in the insulator's conduction edge over the channel's valence edge was 0.68 eV off (root mean square), where 0.5 was allowed and predicting no change gives 0.70. A change of insulator was 0.69 eV off for electrons, against 0.64, and 0.87 for holes, against 0.92. Without silica, both were about twice as far off as predicting no change. Against internal photoemission, the conduction edges of insulators other than silica lay 0.5 eV too low on silicon, on average, and 0.5 eV too high on germanium. Barriers for holes were 0.7 eV too high on average, and Al₂O₃'s and HfO₂'s on silicon 0.9 to 2.3 eV too high. Nine of the alloy channels weren't compared, SiGe among them. The channel's gap, which the barrier for electrons subtracts, is unchecked, as are the density, the permittivity and the bonds.", "properties": {}}, "caveats": ["The potential feels no long-range field, and it sets where the ions near the interface end up, and so the interface's dipole. Melting eight pairs again in r²SCAN moved their mean barriers by up to 0.7 eV, and the standard errors leave that out.", "A stack has a gap if r²SCAN gives it over 0.3 eV at its one k-point. The others are averaged in, and the mean is unsound if they are the majority.", "By our own rule, a cell is partly crystallised if its cations' strongest Bragg peak is over half a perfect crystal's. Glassy ones have 0.15 to 0.4 of it, and some lie between.", "The hybrid's gaps of these glasses can miss those of real films by about 2 eV either way. Silica's is 9.9 eV against a measured 8.9 (Afanas'ev and Stesmans, 2000)."], "this_stack": {"electron_barrier_ev": 2.209, "hole_barrier_ev": 2.918, "r2scan_gap_at_one_k_point_ev": 1.238}, "mean_of_all_stacks": {"electron_barrier_ev": 2.957, "hole_barrier_ev": 2.17, "percent_with_a_gap": 100.0}, "partly_crystallised": false, "strongest_bragg_peak_of_the_cations": 0.21, "mean_atom_of_the_channel_faces": {"bonds_to_insulator_anions": 2.438, "bonds_to_insulator_cations": 0.5, "bonds_along_the_face": 0.0, "share_with_under_four_bonds": 0.0}, "largest_force_left_ev_angstrom": 0.738, "quench_ps": 14.1, "structure_from_learned_potential": {"lattice_angstrom": [[12.012, 0.0, 0.0], [0.0, 12.012, 0.0], [0.0, 0.0, 33.448]], "sites_fractional": [["In", 0.0562, 0.0061, 0.4693], ["In", 0.2318, 0.2657, 0.4416], ["In", 0.9849, 0.4903, 0.4438], ["In", 0.3104, 0.7908, 0.4344], ["In", 0.5087, 0.0547, 0.4627], ["In", 0.7636, 0.2525, 0.4471], ["In", 0.538, 0.5424, 0.4506], ["In", 0.7629, 0.7593, 0.4517], ["P", 0.1178, 0.3863, 0.3982], ["As", 0.3794, 0.1385, 0.4055], ["P", 0.1398, 0.8922, 0.4078], ["As", 0.3984, 0.6251, 0.3988], ["P", 0.6346, 0.3868, 0.4077], ["As", 0.8939, 0.1073, 0.4116], ["P", 0.6302, 0.8921, 0.409], ["As", 0.8751, 0.6336, 0.4015], ["In", 0.9978, 0.2415, 0.3601], ["In", 0.2539, 0.0111, 0.3585], ["In", 0.0132, 0.76, 0.3603], ["In", 0.251, 0.5055, 0.3573], ["In", 0.5112, 0.2598, 0.3602], ["In", 0.753, 0.0032, 0.3619], ["In", 0.5247, 0.768, 0.3587], ["In", 0.7485, 0.5041, 0.3579], ["P", 0.125, 0.125, 0.3142], ["As", 0.375, 0.375, 0.3142], ["P", 0.125, 0.625, 0.3142], ["As", 0.375, 0.875, 0.3142], ["P", 0.625, 0.125, 0.3142], ["As", 0.875, 0.375, 0.3142], ["P", 0.625, 0.625, 0.3142], ["As", 0.875, 0.875, 0.3142], ["In", 0.004, 0.0, 0.2693], ["In", 0.246, 0.25, 0.2693], ["In", 0.004, 0.5, 0.2693], ["In", 0.246, 0.75, 0.2693], ["In", 0.504, 0.0, 0.2693], ["In", 0.746, 0.25, 0.2693], ["In", 0.504, 0.5, 0.2693], ["In", 0.746, 0.75, 0.2693], ["P", 0.125, 0.375, 0.2244], ["As", 0.375, 0.125, 0.2244], ["P", 0.125, 0.875, 0.2244], ["As", 0.375, 0.625, 0.2244], ["P", 0.625, 0.375, 0.2244], ["As", 0.875, 0.125, 0.2244], ["P", 0.625, 0.875, 0.2244], ["As", 0.875, 0.625, 0.2244], ["In", 0.004, 0.25, 0.1796], ["In", 0.246, 0.0, 0.1796], ["In", 0.004, 0.75, 0.1796], ["In", 0.246, 0.5, 0.1796], ["In", 0.504, 0.25, 0.1796], ["In", 0.746, 0.0, 0.1796], ["In", 0.504, 0.75, 0.1796], ["In", 0.746, 0.5, 0.1796], ["P", 0.125, 0.125, 0.1347], ["As", 0.375, 0.375, 0.1347], ["P", 0.125, 0.625, 0.1347], ["As", 0.375, 0.875, 0.1347], ["P", 0.625, 0.125, 0.1347], ["As", 0.875, 0.375, 0.1347], ["P", 0.625, 0.625, 0.1347], ["As", 0.875, 0.875, 0.1347], ["In", 0.0007, 0.0044, 0.0878], ["In", 0.2455, 0.2525, 0.0902], ["In", 0.9963, 0.5062, 0.0912], ["In", 0.2401, 0.7617, 0.0884], ["In", 0.5016, 0.0033, 0.0882], ["In", 0.7451, 0.2498, 0.0887], ["In", 0.5044, 0.5004, 0.0878], ["In", 0.7444, 0.7473, 0.0893], ["P", 0.114, 0.3769, 0.0479], ["As", 0.3908, 0.15, 0.043], ["P", 0.1276, 0.8937, 0.0376], ["As", 0.3662, 0.6324, 0.0423], ["P", 0.653, 0.3999, 0.0435], ["As", 0.8602, 0.114, 0.0411], ["P", 0.6198, 0.8661, 0.0449], ["As", 0.877, 0.6304, 0.0424], ["In", 0.9818, 0.2595, 0.0045], ["In", 0.228, 0.0626, 0.9998], ["In", 0.9904, 0.7683, 0.9962], ["In", 0.1949, 0.5415, 0.0079], ["In", 0.5671, 0.2715, 0.9953], ["In", 0.736, 0.9736, 0.993], ["In", 0.4824, 0.7685, 0.9974], ["In", 0.7929, 0.5098, 0.9825], ["O", 0.041, 0.8601, 0.6203], ["O", 0.2047, 0.4813, 0.7154], ["Sc", 0.2119, 0.296, 0.9387], ["Sc", 0.1155, 0.9244, 0.5673], ["O", 0.6155, 0.683, 0.4812], ["O", 0.2561, 0.7341, 0.4888], ["O", 0.0812, 0.6315, 0.9709], ["O", 0.4064, 0.1369, 0.5069], ["O", 0.3262, 0.972, 0.813], ["O", 0.8829, 0.2537, 0.8026], ["Sc", 0.3662, 0.0299, 0.6452], ["O", 0.1158, 0.1731, 0.4829], ["Ca", 0.646, 0.5575, 0.8156], ["Sc", 0.5961, 0.6166, 0.5421], ["Sc", 0.8937, 0.6654, 0.7742], ["O", 0.5963, 0.7294, 0.7889], ["Ca", 0.3293, 0.7167, 0.6027], ["Sc", 0.5265, 0.1532, 0.5487], ["O", 0.283, 0.3296, 0.4956], ["O", 0.007, 0.9133, 0.5191], ["O", 0.223, 0.9974, 0.5267], ["O", 0.0735, 0.9597, 0.8734], ["Sc", 0.5563, 0.824, 0.6013], ["Sc", 0.9946, 0.1543, 0.7769], ["O", 0.9353, 0.501, 0.8958], ["O", 0.5672, 0.2876, 0.6509], ["O", 0.4282, 0.8884, 0.4727], ["O", 0.5568, 0.5019, 0.8749], ["Sc", 0.9526, 0.8706, 0.8422], ["O", 0.5118, 0.7076, 0.938], ["Sc", 0.2553, 0.1687, 0.5256], ["Sc", 0.5888, 0.0158, 0.7421], ["O", 0.6629, 0.2434, 0.7256], ["O", 0.5072, 0.3219, 0.5627], ["O", 0.6552, 0.9268, 0.6273], ["O", 0.1625, 0.1592, 0.7945], ["Sc", 0.15, 0.6084, 0.8238], ["Sc", 0.9823, 0.2779, 0.5171], ["O", 0.3578, 0.3807, 0.8125], ["O", 0.6593, 0.459, 0.9453], ["O", 0.8552, 0.3011, 0.6156], ["O", 0.3993, 0.3589, 0.7292], ["O", 0.8483, 0.714, 0.6513], ["Sc", 0.3865, 0.1887, 0.8935], ["Sc", 0.1647, 0.1971, 0.6152], ["O", 0.7676, 0.6542, 0.7323], ["O", 0.6261, 0.3756, 0.7942], ["Sc", 0.5095, 0.2313, 0.7049], ["O", 0.8528, 0.0978, 0.745], ["Sc", 0.9209, 0.5761, 0.5356], ["O", 0.1024, 0.163, 0.9681], ["O", 0.8656, 0.6994, 0.4982], ["O", 0.2649, 0.9651, 0.6906], ["O", 0.7333, 0.5381, 0.5576], ["O", 0.4677, 0.899, 0.7425], ["O", 0.5653, 0.6498, 0.6058], ["Sc", 0.8511, 0.5723, 0.6893], ["O", 0.4687, 0.1456, 0.7595], ["O", 0.3155, 0.6137, 0.8069], ["Sc", 0.639, 0.7558, 0.7323], ["Ca", 0.2101, 0.4977, 0.6117], ["O", 0.713, 0.9085, 0.7249], ["Sc", 0.5191, 0.8665, 0.9131], ["Ca", 0.3074, 0.0549, 0.7505], ["Sc", 0.928, 0.1261, 0.6912], ["O", 0.8972, 0.3545, 0.4693], ["O", 0.3197, 0.1462, 0.9511], ["Sc", 0.1583, 0.6396, 0.7045], ["O", 0.5193, 0.8561, 0.8526], ["O", 0.2747, 0.7307, 0.7284], ["O", 0.1437, 0.462, 0.7946], ["O", 0.9356, 0.1653, 0.8941], ["Sc", 0.4836, 0.0193, 0.8351], ["O", 0.2052, 0.7864, 0.5613], ["Sc", 0.8787, 0.6262, 0.8648], ["Ca", 0.8394, 0.9038, 0.643], ["O", 0.4542, 0.7945, 0.5506], ["Sc", 0.5845, 0.8448, 0.5089], ["Sc", 0.3008, 0.4766, 0.7699], ["O", 0.2072, 0.1405, 0.8774], ["O", 0.3247, 0.2048, 0.6609], ["O", 0.0017, 0.9872, 0.7959], ["Sc", 0.6323, 0.0884, 0.6336], ["Sc", 0.8914, 0.1396, 0.5958], ["Sc", 0.0097, 0.6827, 0.6199], ["Sc", 0.9061, 0.3325, 0.906], ["O", 0.752, 0.2961, 0.8843], ["O", 0.5022, 0.5028, 0.5092], ["O", 0.1852, 0.567, 0.8779], ["Ca", 0.7383, 0.3415, 0.5614], ["O", 0.5219, 0.0703, 0.6833], ["Sc", 0.7486, 0.6365, 0.6095], ["O", 0.0836, 0.3419, 0.9049], ["Sc", 0.3218, 0.8597, 0.5207], ["Sc", 0.1105, 0.9645, 0.6598], ["O", 0.6753, 0.7743, 0.5564], ["O", 0.5143, 0.2508, 0.9348], ["Sc", 0.7635, 0.3206, 0.7656], ["Sc", 0.4729, 0.0671, 0.9592], ["O", 0.8564, 0.186, 0.5305], ["Ca", 0.5334, 0.5399, 0.6617], ["Ca", 0.4105, 0.7819, 0.7962], ["Ca", 0.1834, 0.311, 0.841], ["O", 0.5141, 0.7004, 0.6966], ["O", 0.965, 0.5258, 0.6436], ["O", 0.8901, 0.7018, 0.5764], ["O", 0.134, 0.3477, 0.6396], ["Ca", 0.0283, 0.4135, 0.7393], ["O", 0.2157, 0.4485, 0.9573], ["O", 0.8013, 0.9279, 0.8638], ["O", 0.0559, 0.5549, 0.4949], ["O", 0.88, 0.8819, 0.9686], ["O", 0.8963, 0.3689, 0.9662], ["O", 0.8317, 0.5586, 0.8117], ["O", 0.7741, 0.6571, 0.9447], ["O", 0.0265, 0.1071, 0.6405], ["Ca", 0.7931, 0.1303, 0.8526], ["O", 0.7203, 0.5195, 0.6523], ["O", 0.3711, 0.4344, 0.6421], ["O", 0.0138, 0.7027, 0.8189], ["O", 0.052, 0.2174, 0.5708], ["O", 0.8408, 0.4134, 0.7222], ["O", 0.7525, 0.9036, 0.4951], ["O", 0.2149, 0.025, 0.6125], ["O", 0.9369, 0.7631, 0.8898], ["O", 0.9287, 0.4094, 0.5503], ["Sc", 0.0897, 0.5179, 0.9217], ["O", 0.8344, 0.8191, 0.7928], ["Ca", 0.7437, 0.3309, 0.6694], ["Sc", 0.3814, 0.4079, 0.5335], ["O", 0.2997, 0.5448, 0.5554], ["Sc", 0.6326, 0.6116, 0.9159], ["O", 0.7125, 0.6996, 0.8692], ["O", 0.6271, 0.9999, 0.8034], ["Sc", 0.6832, 0.8422, 0.8277], ["O", 0.6834, 0.1533, 0.5765], ["Sc", 0.1762, 0.6307, 0.527], ["Sc", 0.6127, 0.3577, 0.9018], ["O", 0.6165, 0.1057, 0.9866], ["O", 0.4695, 0.0318, 0.8987], ["O", 0.4697, 0.1094, 0.6032], ["O", 0.3155, 0.3356, 0.8934], ["O", 0.9691, 0.957, 0.6979], ["O", 0.6514, 0.1607, 0.4844], ["O", 0.2883, 0.262, 0.5757], ["Sc", 0.8719, 0.9391, 0.7496], ["Sc", 0.0675, 0.0913, 0.9095], ["O", 0.4278, 0.91, 0.9663], ["O", 0.0698, 0.5814, 0.5738], ["O", 0.5763, 0.9983, 0.5287], ["O", 0.7979, 0.1092, 0.6511], ["Ca", 0.3665, 0.503, 0.8687], ["Sc", 0.2812, 0.3582, 0.6842], ["Sc", 0.4857, 0.2876, 0.7945], ["Sc", 0.8562, 0.8309, 0.5371], ["Sc", 0.43, 0.2825, 0.6157], ["Sc", 0.9853, 0.3948, 0.608], ["O", 0.4845, 0.1927, 0.8441], ["O", 0.1793, 0.6619, 0.646], ["O", 0.4116, 0.8584, 0.6367], ["O", 0.9999, 0.615, 0.7275], ["Sc", 0.1751, 0.0304, 0.8319], ["O", 0.0294, 0.2259, 0.7234], ["Sc", 0.3889, 0.8163, 0.6987], ["O", 0.8484, 0.9832, 0.5732], ["Sc", 0.7438, 0.0563, 0.5279], ["Sc", 0.8036, 0.8176, 0.9189], ["O", 0.6621, 0.9069, 0.9376]]}, "structure_after_r2scan": {"lattice_angstrom": [[12.012, 0.0, 0.0], [0.0, 12.012, 0.0], [0.0, 0.0, 33.448]], "sites_fractional": [["In", 0.0562, 0.9793, 0.48], ["In", 0.2173, 0.2549, 0.4459], ["In", 0.9657, 0.4701, 0.4485], ["In", 0.2957, 0.7788, 0.4361], ["In", 0.4935, 0.0364, 0.4628], ["In", 0.7551, 0.2415, 0.4504], ["In", 0.5298, 0.5273, 0.4517], ["In", 0.7486, 0.7442, 0.4563], ["P", 0.1079, 0.3793, 0.4013], ["As", 0.3715, 0.1376, 0.4074], ["P", 0.1308, 0.8894, 0.4098], ["As", 0.3887, 0.6151, 0.4006], ["P", 0.634, 0.3807, 0.4084], ["As", 0.888, 0.102, 0.4126], ["P", 0.6213, 0.8842, 0.4099], ["As", 0.8723, 0.629, 0.406], ["In", 0.9911, 0.2355, 0.361], ["In", 0.2496, 0.0077, 0.3603], ["In", 0.008, 0.7552, 0.362], ["In", 0.2428, 0.4979, 0.3586], ["In", 0.5079, 0.2561, 0.3612], ["In", 0.7464, 0.9994, 0.3636], ["In", 0.5168, 0.7601, 0.3603], ["In", 0.7476, 0.5037, 0.3592], ["P", 0.125, 0.125, 0.3142], ["As", 0.375, 0.375, 0.3142], ["P", 0.125, 0.625, 0.3142], ["As", 0.375, 0.875, 0.3142], ["P", 0.625, 0.125, 0.3142], ["As", 0.875, 0.375, 0.3142], ["P", 0.625, 0.625, 0.3142], ["As", 0.875, 0.875, 0.3142], ["In", 0.004, 0.0, 0.2693], ["In", 0.246, 0.25, 0.2693], ["In", 0.004, 0.5, 0.2693], ["In", 0.246, 0.75, 0.2693], ["In", 0.504, 0.0, 0.2693], ["In", 0.746, 0.25, 0.2693], ["In", 0.504, 0.5, 0.2693], ["In", 0.746, 0.75, 0.2693], ["P", 0.125, 0.375, 0.2244], ["As", 0.375, 0.125, 0.2244], ["P", 0.125, 0.875, 0.2244], ["As", 0.375, 0.625, 0.2244], ["P", 0.625, 0.375, 0.2244], ["As", 0.875, 0.125, 0.2244], ["P", 0.625, 0.875, 0.2244], ["As", 0.875, 0.625, 0.2244], ["In", 0.004, 0.25, 0.1796], ["In", 0.246, 0.0, 0.1796], ["In", 0.004, 0.75, 0.1796], ["In", 0.246, 0.5, 0.1796], ["In", 0.504, 0.25, 0.1796], ["In", 0.746, 0.0, 0.1796], ["In", 0.504, 0.75, 0.1796], ["In", 0.746, 0.5, 0.1796], ["P", 0.125, 0.125, 0.1347], ["As", 0.375, 0.375, 0.1347], ["P", 0.125, 0.625, 0.1347], ["As", 0.375, 0.875, 0.1347], ["P", 0.625, 0.125, 0.1347], ["As", 0.875, 0.375, 0.1347], ["P", 0.625, 0.625, 0.1347], ["As", 0.875, 0.875, 0.1347], ["In", 0.0103, 0.992, 0.0881], ["In", 0.2525, 0.2436, 0.091], ["In", 0.9971, 0.5055, 0.0898], ["In", 0.2492, 0.7486, 0.0875], ["In", 0.5046, 0.9985, 0.088], ["In", 0.7439, 0.2478, 0.0864], ["In", 0.5065, 0.4966, 0.0862], ["In", 0.7506, 0.7417, 0.0876], ["P", 0.116, 0.3652, 0.0512], ["As", 0.3938, 0.1438, 0.0437], ["P", 0.1369, 0.8779, 0.0378], ["As", 0.3684, 0.6181, 0.0389], ["P", 0.653, 0.3972, 0.04], ["As", 0.86, 0.0943, 0.0444], ["P", 0.6288, 0.866, 0.044], ["As", 0.8757, 0.6186, 0.0375], ["In", 0.9935, 0.2321, 0.0111], ["In", 0.241, 0.0458, 0.0008], ["In", 0.0096, 0.7473, 0.9946], ["In", 0.2058, 0.5044, 0.0035], ["In", 0.6136, 0.2893, 0.9759], ["In", 0.7453, 0.9762, 0.9891], ["In", 0.489, 0.7638, 0.9989], ["In", 0.8126, 0.4891, 0.9737], ["O", 0.0149, 0.8297, 0.6281], ["O", 0.1706, 0.4356, 0.7191], ["Sc", 0.1862, 0.2405, 0.9305], ["Sc", 0.0828, 0.9064, 0.5734], ["O", 0.5962, 0.6709, 0.4798], ["O", 0.2303, 0.7299, 0.49], ["O", 0.0872, 0.601, 0.9706], ["O", 0.375, 0.1007, 0.5092], ["O", 0.3272, 0.9462, 0.8243], ["O", 0.9347, 0.2496, 0.8012], ["Sc", 0.3307, 0.9853, 0.6498], ["O", 0.0964, 0.1641, 0.4864], ["Ca", 0.6427, 0.5223, 0.8114], ["Sc", 0.6392, 0.5939, 0.5394], ["Sc", 0.8849, 0.6273, 0.7801], ["O", 0.5785, 0.6976, 0.7879], ["Ca", 0.2815, 0.6782, 0.6061], ["Sc", 0.4924, 0.1138, 0.5516], ["O", 0.2776, 0.3135, 0.4999], ["O", 0.9807, 0.8778, 0.5241], ["O", 0.1833, 0.9817, 0.5277], ["O", 0.0531, 0.9128, 0.8749], ["Sc", 0.5301, 0.7759, 0.604], ["Sc", 0.9875, 0.1098, 0.7782], ["O", 0.908, 0.4634, 0.9149], ["O", 0.5285, 0.2346, 0.6524], ["O", 0.405, 0.8715, 0.4747], ["O", 0.5419, 0.4675, 0.8733], ["Sc", 0.9401, 0.824, 0.8395], ["O", 0.5141, 0.6956, 0.9406], ["Sc", 0.2292, 0.1531, 0.5285], ["Sc", 0.5458, 0.9638, 0.7415], ["O", 0.6058, 0.2397, 0.7357], ["O", 0.4742, 0.2867, 0.5643], ["O", 0.6163, 0.8904, 0.6301], ["O", 0.1435, 0.0942, 0.8027], ["Sc", 0.1377, 0.575, 0.824], ["Sc", 0.9657, 0.2468, 0.5255], ["O", 0.4102, 0.3867, 0.8019], ["O", 0.6736, 0.4204, 0.9395], ["O", 0.8149, 0.2659, 0.6175], ["O", 0.3646, 0.3228, 0.7248], ["O", 0.7509, 0.675, 0.6746], ["Sc", 0.3951, 0.1745, 0.8919], ["Sc", 0.1246, 0.1576, 0.6189], ["O", 0.7362, 0.575, 0.749], ["O", 0.6518, 0.3223, 0.8101], ["Sc", 0.461, 0.1905, 0.7063], ["O", 0.8099, 0.1006, 0.7509], ["Sc", 0.9053, 0.5439, 0.5441], ["O", 0.0998, 0.1276, 0.9734], ["O", 0.8062, 0.6513, 0.5107], ["O", 0.2274, 0.9292, 0.6958], ["O", 0.7452, 0.4871, 0.5659], ["O", 0.4199, 0.8603, 0.7476], ["O", 0.567, 0.6063, 0.6047], ["Sc", 0.8121, 0.5148, 0.7011], ["O", 0.4452, 0.1014, 0.7634], ["O", 0.2975, 0.5872, 0.8094], ["Sc", 0.6372, 0.6994, 0.7283], ["Ca", 0.1695, 0.4303, 0.5951], ["O", 0.6813, 0.8692, 0.7235], ["Sc", 0.526, 0.8556, 0.9162], ["Ca", 0.2813, 0.0074, 0.7586], ["Sc", 0.8931, 0.1024, 0.6959], ["O", 0.8805, 0.3427, 0.4802], ["O", 0.3246, 0.1324, 0.9489], ["Sc", 0.1246, 0.5885, 0.7063], ["O", 0.5177, 0.8341, 0.8563], ["O", 0.2567, 0.6621, 0.727], ["O", 0.1471, 0.4198, 0.7989], ["O", 0.9113, 0.1076, 0.9121], ["Sc", 0.4878, 0.996, 0.8355], ["O", 0.1834, 0.7762, 0.5642], ["Sc", 0.8385, 0.5763, 0.8789], ["Ca", 0.7804, 0.8628, 0.6605], ["O", 0.4269, 0.7909, 0.5546], ["Sc", 0.5503, 0.8202, 0.5107], ["Sc", 0.2926, 0.45, 0.7675], ["O", 0.1584, 0.0971, 0.8925], ["O", 0.2912, 0.1686, 0.6628], ["O", 0.9189, 0.9748, 0.8062], ["Sc", 0.5931, 0.0522, 0.6349], ["Sc", 0.8572, 0.1032, 0.5993], ["Sc", 0.9943, 0.6599, 0.6221], ["Sc", 0.8839, 0.2824, 0.9153], ["O", 0.7544, 0.2414, 0.8817], ["O", 0.5208, 0.4793, 0.512], ["O", 0.1659, 0.5306, 0.8787], ["Ca", 0.6905, 0.2993, 0.5639], ["O", 0.4832, 0.0262, 0.6859], ["Sc", 0.7344, 0.5813, 0.6234], ["O", 0.0499, 0.3077, 0.9034], ["Sc", 0.2958, 0.8516, 0.5244], ["Sc", 0.0729, 0.9385, 0.668], ["O", 0.645, 0.7584, 0.5562], ["O", 0.5156, 0.2372, 0.9253], ["Sc", 0.7604, 0.2621, 0.7679], ["Sc", 0.4832, 0.0701, 0.9584], ["O", 0.8255, 0.1715, 0.5376], ["Ca", 0.4988, 0.4999, 0.6605], ["Ca", 0.4026, 0.749, 0.8041], ["Ca", 0.1115, 0.2691, 0.8407], ["O", 0.4962, 0.6575, 0.6986], ["O", 0.9023, 0.5177, 0.6433], ["O", 0.8516, 0.6803, 0.5885], ["O", 0.0905, 0.3141, 0.6427], ["Ca", 0.0105, 0.3618, 0.749], ["O", 0.1996, 0.3944, 0.9558], ["O", 0.7873, 0.8755, 0.8665], ["O", 0.0281, 0.5448, 0.4985], ["O", 0.9198, 0.8701, 0.9597], ["O", 0.8855, 0.3216, 0.9749], ["O", 0.8373, 0.5255, 0.8223], ["O", 0.763, 0.6305, 0.9387], ["O", 0.9862, 0.0756, 0.6454], ["Ca", 0.8052, 0.0644, 0.8581], ["O", 0.6825, 0.4614, 0.6625], ["O", 0.3318, 0.3984, 0.6382], ["O", 0.0249, 0.6927, 0.8084], ["O", 0.0259, 0.1395, 0.5705], ["O", 0.8281, 0.3457, 0.7213], ["O", 0.7399, 0.8795, 0.4978], ["O", 0.1789, 0.9909, 0.6188], ["O", 0.9234, 0.7115, 0.8859], ["O", 0.9754, 0.3791, 0.5637], ["Sc", 0.0788, 0.4767, 0.9233], ["O", 0.8137, 0.7783, 0.7919], ["Ca", 0.6988, 0.2784, 0.6737], ["Sc", 0.3842, 0.4023, 0.5326], ["O", 0.2782, 0.5268, 0.5525], ["Sc", 0.6083, 0.5738, 0.915], ["O", 0.6831, 0.6525, 0.8674], ["O", 0.6242, 0.9583, 0.7998], ["Sc", 0.6674, 0.7935, 0.8287], ["O", 0.6467, 0.1149, 0.5786], ["Sc", 0.1535, 0.6236, 0.5263], ["Sc", 0.6088, 0.307, 0.8749], ["O", 0.6338, 0.1129, 0.9806], ["O", 0.476, 0.0173, 0.8986], ["O", 0.4283, 0.0683, 0.6042], ["O", 0.2805, 0.2869, 0.8804], ["O", 0.9245, 0.938, 0.709], ["O", 0.6399, 0.149, 0.4848], ["O", 0.2417, 0.2352, 0.5808], ["Sc", 0.8127, 0.9283, 0.7594], ["Sc", 0.0298, 0.0136, 0.9238], ["O", 0.4399, 0.9102, 0.969], ["O", 0.0517, 0.5882, 0.5736], ["O", 0.5577, 0.9811, 0.5219], ["O", 0.7541, 0.0781, 0.6577], ["Ca", 0.351, 0.458, 0.8611], ["Sc", 0.2411, 0.3263, 0.6822], ["Sc", 0.5052, 0.2583, 0.7884], ["Sc", 0.8214, 0.8041, 0.5455], ["Sc", 0.3902, 0.2448, 0.6169], ["Sc", 0.9385, 0.367, 0.6218], ["O", 0.5023, 0.1806, 0.8444], ["O", 0.1418, 0.6095, 0.6482], ["O", 0.3771, 0.81, 0.6414], ["O", 0.9652, 0.5603, 0.7301], ["Sc", 0.1779, 0.994, 0.8482], ["O", 0.0236, 0.1734, 0.7246], ["Sc", 0.3655, 0.7633, 0.7022], ["O", 0.815, 0.956, 0.5748], ["Sc", 0.7218, 0.0344, 0.5273], ["Sc", 0.8095, 0.7929, 0.9202], ["O", 0.6759, 0.8889, 0.9404]]}, "definitions": "The barrier for holes is the channel's valence edge less the insulator's, and that for electrons is the insulator's conduction edge less the channel's. By our own rule, the glass's valence edge passes over one filled level for every 20 anions, which in oxides usually puts it 0.2 to 0.7 eV under the highest, and with nitrogen can put it further. Its conduction edge passes over up to as many empty levels that are spread over fewer than ten atoms.", "run_times": ["r²SCAN and HSE06 on the channel's crystal in our DFT code (8 atoms): 118 s on 16 vCPUs (AMD EPYC).", "melt, quench and vibrations of the glass with PET-MAD, 6 runs (108 atoms): 1,023 to 1,347 s each on 4 vCPUs (Intel Xeon).", "r²SCAN relaxation of the glass in our DFT code, 6 runs (108 atoms): 122 to 393 s each on 16 vCPUs (Intel Xeon).", "levels of the glass in our DFT code, once with HSE06 and twice with dielectric-dependent PBE0, 6 runs (108 atoms): 282 to 488 s each on 16 vCPUs (AMD EPYC, Intel Xeon).", "melt and quench of the insulator on the channel with PET-MAD, 10 runs (256 atoms): 795 to 1,354 s each on 16 vCPUs (Intel Xeon).", "r²SCAN relaxation of the stack in our DFT code, 10 runs (256 atoms): 349 to 762 s each on 16 vCPUs (Intel Xeon)."]}